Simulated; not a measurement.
{"formula": "V3Te4", "space_group": "C2/m", "property": "a calculation that gave no result", "of": {"calculation": "a search for hops corrected by DFT", "settings": {"ion": "Te", "by": "interstitial", "directions": 1}}, "method": {"name": "a search for hops corrected by DFT, for the crystal as relaxed in r²SCAN", "program": "UPET 0.3.1, and the DFT code"}, "notes": ["The remaining notes are on the crystal's structure and ground state.", "r²SCAN can give a metal moments that are too large, or that the real one lacks, and can choose the wrong order.", "r²SCAN's large moments on V made several metals' volumes over 5% too large in our tests."], "caution": "The crystal's structure or ground state is in some doubt; see the notes after the results.", "structure": {"cell": {"a": 14.035, "b": 3.998, "c": 6.931, "beta": 118.02}, "sites": [["V", "2a", 0, 0, 0], ["V", "4i", 0.2571, 0, 0.2873], ["Te", "4i", 0.1134, 0, 0.4518], ["Te", "4i", 0.3647, 0, 0.0253]], "relaxed_in": "r²SCAN", "starting_structure": "a measured one from the Crystallography Open Database"}, "ground_state": {"method": "r²SCAN", "program": "dft", "energy_above_hull_meV_per_atom": 0, "magnetic_order": "ferromagnetic", "kind_of_order_is_decided_in_this_method": false}, "notes_on_the_results": {"notes": ["No barrier is given for interstitial Te, since DFT didn't settle the saddle in 10 steps from the learned potential's structure. The search ran in the learned potential PET-OMat, in a supercell of 56 atoms that repeats every 10.6 Å, with the crystal's lattice held. The interstitial is neutral, since the crystal is a metal. As the potential relaxes it in this supercell, without DFT, the interstitial can rest in several forms. The lowest turned up only along one of the paths, and is at (0.15, 0.45, 0.64), with 1 V at 2.69 Å and 3 Te at 2.85 to 2.93 Å (1 atom of V has moved 2.1 Å). Form A, which is 0.22 eV higher, is a pair of Te atoms 2.71 Å apart that share one Te1 site. Form B, which is 0.38 eV higher, is at (0.00, 0.50, 0.34), with 4 V at 2.84 to 3.06 Å and 3 Te at 2.87 to 2.98 Å. Form C, which is 0.48 eV higher, is at (0.08, 0.50, 0.63), with 1 V at 2.58 Å and 3 Te at 2.78 to 2.96 Å. Form D, which is 0.55 eV higher, is at (0.03, 0.50, 0.50), with 1 V at 2.68 Å and 6 Te at 2.88 to 3.22 Å. In r²SCAN, form D is the lowest, and the form that turned up along a path is 0.27 eV higher. Energies are counted from the interstitial's lowest form, and the potential's values, in the same supercell, are in brackets. Those values, all of the potential's other figures below and the lengths of the hops come from structures that the potential relaxed and DFT didn't. The potential's figures are counted from its own lowest form, which it puts 0.55 eV below the one that is lowest in r²SCAN. The interstitial's hop calculated in r²SCAN is one from form D to form A, in which 2 atoms move together, by 1.43 and 1.20 Å, with its saddle at 0.43 eV (0.58). DFT's steps broke off before they had settled the saddle at 0.43 eV, so that energy is only the last step's, and is no result. The potential's own energies, on structures that it relaxed and DFT didn't, give 0.58 eV in this supercell. Taken as they stand, DFT's give a path along b at 0.43 eV. That figure comes from a run that broke down, so it is no result. In the supercell the potential has 0.58 eV for the saddle that limits its own easiest path, and on the same structures, with no atom moved, a second potential, MACE-MPA-0, has 0.54 eV.", "The remaining notes are on the crystal's structure and ground state.", "Its volume ends 10% larger and its cell's b ends 8% longer than in the measured structure from which it began, which is beyond the usual error.", "Learned potentials relaxed some other structures of this formula and put them higher, and DFT didn't calculate them, so one may still be lower.", "The magnetic order is undecided, since the lowest states are too close to rank with confidence."]}, "run_times": {"this_calculation": ["The learned potential PET-OMat, relaxations and nudged elastic bands for an interstitial's hops, then single points of the smaller cell in MACE-MPA-0 (57 atoms, at least 26 paths, minima and saddles relaxed again with 281 atoms): 31 min on 16 vCPUs (Intel Xeon).", "The learned potential PET-OMat, finite-difference Hessian to precondition DFT's steps, 3 runs (57 atoms): 36 to 42 s each on 4 vCPUs (AMD EPYC), summing to 1.9 min.", "r²SCAN single point, 19 runs (57 atoms, 45 k-points, spin-polarised): 3.6 to 7.6 min each on 16 vCPUs (AMD EPYC), summing to 89 min.", "Together these used 32 vCPU-hours."]}}